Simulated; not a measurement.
{"material": "amorphous Al₂Hf₂O₇ on 4H-SiC", "family": "amorphous insulators on GaN and silicon carbide", "design": {"channel": "4H-SiC", "host": "Hf", "guest": "Al", "share": 0.5, "nitrogen": 0}, "what": "one periodic stack of amorphous Al₂Hf₂O₇ and 4H-SiC(0001), with two interfaces", "formula": "Al18Hf18C120H24O75Si120", "method": "Quenched from the melt with the learned potential PET-MAD, and partly relaxed in r²SCAN with the channel's inner planes held. The barriers use this stack's line-up, HSE06 edges for the channel, and dielectric-dependent PBE0 edges for the vibrating glass. The channel is two mirrored halves, whose backs are capped with hydrogen and face each other across a gap.", "check_against_measurements": {"summary": "Barriers for holes were compared with 18 photoemission values from three groups, mostly of simple oxides on GaN. A change of insulator within one group's values was 0.63 eV off, against 1.03 eV for predicting no change, but among the metal oxides alone it was hardly better than predicting no change. Barriers for electrons failed the same check (1.6 eV off, no better than no change), and oxynitrides, the interface's own dipole and the other properties are unchecked.", "properties": {"barrier for holes": {"bar": "missed, with an error in a change of 0.63 eV, where 0.5 was allowed and predicting no change gives 1.03", "least_change_taken_as_resolved": "0.65 eV"}}, "failed": {"barrier for electrons": "an error in a change of 1.63 eV, against a bar of 0.50 and 1.60 for predicting no change"}}, "known_limit": "Against 12 measured cases on GaN and SiC, ten of this method's conduction edges were within about 0.8 eV, as often high as low. MgO's was about 3 eV too low, and that of an oxide of Al and Ti 1.5 eV too high. So a change in the barrier for electrons between insulators was no better than predicting none.", "caveats": ["By our own rule, a cell is partly crystallised if its cations' strongest Bragg peak is over half a perfect crystal's. Glassy ones have 0.15 to 0.4 of it, and some lie between.", "The hybrid's gaps of these glasses can miss those of real films by about 2 eV either way. Silica's is 9.9 eV against a measured 8.9 (Afanas'ev and Stesmans, 2000), and MgO's barriers on GaN are 2.3 eV for holes and 0.1 for electrons, against a measured 1.2 and 2.8 (Supardan and colleagues, 2019)."], "against_photoemission": "In this design's mean, the insulator's conduction edge over the channel's valence edge is within 0.1 eV of one group's measured value, and the barrier for holes is 0.73 eV above one group's measured value.", "quench_ps": 13.8, "partly_crystallised": false, "strongest_bragg_peak_of_the_cations": 0.232, "barriers_ev": {"electrons": 1.381, "holes": 2.124}, "r2scan_gap_at_one_k_point_ev": 2.538, "largest_force_left_ev_angstrom": 0.041, "structure_from_learned_potential": {"lattice_angstrom": [[9.228, 5.328, 0.0], [-9.228, 5.328, 0.0], [0.0, 0.0, 42.958]], "sites_fractional": [["Si", 0.9981, 0.5036, 0.6396], ["Si", 0.1672, 0.8346, 0.6369], ["Si", 0.9999, 0.9975, 0.6354], ["Si", 0.1725, 0.3386, 0.6369], ["Si", 0.3384, 0.6702, 0.6378], ["Si", 0.337, 0.1758, 0.6396], ["Si", 0.5063, 0.5079, 0.6381], ["Si", 0.6707, 0.8363, 0.6374], ["Si", 0.503, 0.0026, 0.6391], ["Si", 0.6689, 0.3333, 0.6386], ["Si", 0.8358, 0.669, 0.6386], ["Si", 0.8354, 0.1698, 0.6365], ["C", 0.1683, 0.6666, 0.624], ["C", 0.3359, 0.005, 0.625], ["C", 0.1675, 0.1683, 0.6233], ["C", 0.338, 0.504, 0.6232], ["C", 0.5033, 0.8366, 0.6235], ["C", 0.5046, 0.3389, 0.6241], ["C", 0.6715, 0.6706, 0.6232], ["C", 0.8349, 0.0028, 0.6226], ["C", 0.6678, 0.1674, 0.6232], ["C", 0.8338, 0.5022, 0.6239], ["C", 0.0009, 0.8324, 0.6224], ["C", 0.0033, 0.3388, 0.624], ["Si", 0.1666, 0.666, 0.5796], ["Si", 0.334, 0.0013, 0.58], ["Si", 0.1671, 0.1669, 0.5792], ["Si", 0.3342, 0.5007, 0.5792], ["Si", 0.5005, 0.8341, 0.5794], ["Si", 0.5009, 0.3344, 0.5798], ["Si", 0.6675, 0.6669, 0.5793], ["Si", 0.8331, 0.0004, 0.5788], ["Si", 0.6664, 0.1664, 0.5793], ["Si", 0.8332, 0.5004, 0.5797], ["Si", 0.9999, 0.8327, 0.5788], ["Si", 0.0006, 0.3348, 0.5795], ["C", 0.1667, 0.5, 0.5648], ["C", 0.3333, 0.8333, 0.5648], ["C", 0.1667, 1.0, 0.5648], ["C", 0.3333, 0.3333, 0.5648], ["C", 0.5, 0.6667, 0.5648], ["C", 0.5, 0.1667, 0.5648], ["C", 0.6667, 0.5, 0.5648], ["C", 0.8333, 0.8333, 0.5648], ["C", 0.6667, 1.0, 0.5648], ["C", 0.8333, 0.3333, 0.5648], ["C", 0.0, 0.6667, 0.5648], ["C", 0.0, 0.1667, 0.5648], ["Si", 0.1667, 0.5, 0.5207], ["Si", 0.3333, 0.8333, 0.5207], ["Si", 0.1667, 1.0, 0.5207], ["Si", 0.3333, 0.3333, 0.5207], ["Si", 0.5, 0.6667, 0.5207], ["Si", 0.5, 0.1667, 0.5207], ["Si", 0.6667, 0.5, 0.5207], ["Si", 0.8333, 0.8333, 0.5207], ["Si", 0.6667, 1.0, 0.5207], ["Si", 0.8333, 0.3333, 0.5207], ["Si", 0.0, 0.6667, 0.5207], ["Si", 0.0, 0.1667, 0.5207], ["C", 0.1667, 0.6667, 0.506], ["C", 0.3333, 0.0, 0.506], ["C", 0.1667, 0.1667, 0.506], ["C", 0.3333, 0.5, 0.506], ["C", 0.5, 0.8333, 0.506], ["C", 0.5, 0.3333, 0.506], ["C", 0.6667, 0.6667, 0.506], ["C", 0.8333, 0.0, 0.506], ["C", 0.6667, 0.1667, 0.506], ["C", 0.8333, 0.5, 0.506], ["C", 0.0, 0.8333, 0.506], ["C", 0.0, 0.3333, 0.506], ["Si", 0.1667, 0.6667, 0.4621], ["Si", 0.3333, 0.0, 0.4621], ["Si", 0.1667, 0.1667, 0.4621], ["Si", 0.3333, 0.5, 0.4621], ["Si", 0.5, 0.8333, 0.4621], ["Si", 0.5, 0.3333, 0.4621], ["Si", 0.6667, 0.6667, 0.4621], ["Si", 0.8333, 0.0, 0.4621], ["Si", 0.6667, 0.1667, 0.4621], ["Si", 0.8333, 0.5, 0.4621], ["Si", 0.0, 0.8333, 0.4621], ["Si", 0.0, 0.3333, 0.4621], ["C", 1.0, 0.5, 0.4476], ["C", 0.1667, 0.8333, 0.4476], ["C", 0.0, 0.0, 0.4476], ["C", 0.1667, 0.3333, 0.4476], ["C", 0.3333, 0.6667, 0.4476], ["C", 0.3333, 0.1667, 0.4476], ["C", 0.5, 0.5, 0.4476], ["C", 0.6667, 0.8333, 0.4476], ["C", 0.5, 1.0, 0.4476], ["C", 0.6667, 0.3333, 0.4476], ["C", 0.8333, 0.6667, 0.4476], ["C", 0.8333, 0.1667, 0.4476], ["Si", 1.0, 0.5, 0.4035], ["Si", 0.1667, 0.8333, 0.4035], ["Si", 0.0, 0.0, 0.4035], ["Si", 0.1667, 0.3333, 0.4035], ["Si", 0.3333, 0.6667, 0.4035], ["Si", 0.3333, 0.1667, 0.4035], ["Si", 0.5, 0.5, 0.4035], ["Si", 0.6667, 0.8333, 0.4035], ["Si", 0.5, 1.0, 0.4035], ["Si", 0.6667, 0.3333, 0.4035], ["Si", 0.8333, 0.6667, 0.4035], ["Si", 0.8333, 0.1667, 0.4035], ["C", 0.1667, 0.6667, 0.3888], ["C", 0.3333, 0.0, 0.3888], ["C", 0.1667, 0.1667, 0.3888], ["C", 0.3333, 0.5, 0.3888], ["C", 0.5, 0.8333, 0.3888], ["C", 0.5, 0.3333, 0.3888], ["C", 0.6667, 0.6667, 0.3888], ["C", 0.8333, 0.0, 0.3888], ["C", 0.6667, 0.1667, 0.3888], ["C", 0.8333, 0.5, 0.3888], ["C", 0.0, 0.8333, 0.3888], ["C", 0.0, 0.3333, 0.3888], ["H", 0.1667, 0.6667, 0.3639], ["H", 0.3333, 0.0, 0.3639], ["H", 0.1667, 0.1667, 0.3639], ["H", 0.3333, 0.5, 0.3639], ["H", 0.5, 0.8333, 0.3639], ["H", 0.5, 0.3333, 0.3639], ["H", 0.6667, 0.6667, 0.3639], ["H", 0.8333, 0.0, 0.3639], ["H", 0.6667, 0.1667, 0.3639], ["H", 0.8333, 0.5, 0.3639], ["H", 0.0, 0.8333, 0.3639], ["H", 0.0, 0.3333, 0.3639], ["Si", 0.0016, 0.5002, 0.9994], ["Si", 0.1678, 0.8313, 0.9995], ["Si", 0.9965, 0.9974, 0.9985], ["Si", 0.1698, 0.3342, 0.9986], ["Si", 0.3349, 0.6676, 0.0006], ["Si", 0.3322, 0.1673, 0.9998], ["Si", 0.5044, 0.4979, 0.0006], ["Si", 0.6647, 0.8321, 0.0006], ["Si", 0.4982, 0.999, 0.9998], ["Si", 0.6675, 0.3285, 0.0005], ["Si", 0.8288, 0.6608, 0.9973], ["Si", 0.8287, 0.161, 0.999], ["C", 0.1675, 0.6658, 0.0147], ["C", 0.3317, 0.9997, 0.0144], ["C", 0.1647, 0.165, 0.0136], ["C", 0.3362, 0.5005, 0.0141], ["C", 0.4995, 0.8337, 0.0149], ["C", 0.5006, 0.3303, 0.0149], ["C", 0.6674, 0.6665, 0.0144], ["C", 0.832, 0.9981, 0.0145], ["C", 0.6656, 0.1632, 0.0147], ["C", 0.8335, 0.498, 0.014], ["C", 0.9982, 0.8296, 0.0122], ["C", 0.999, 0.3305, 0.0127], ["Si", 0.1667, 0.6667, 0.0586], ["Si", 0.3329, 0.0, 0.0585], ["Si", 0.1661, 0.1663, 0.0581], ["Si", 0.3339, 0.5001, 0.0584], ["Si", 0.4999, 0.8335, 0.0588], ["Si", 0.5, 0.3326, 0.0588], ["Si", 0.6671, 0.6667, 0.0584], ["Si", 0.8333, 0.9999, 0.0585], ["Si", 0.6665, 0.1661, 0.0586], ["Si", 0.8335, 0.5, 0.0582], ["Si", 0.9994, 0.8324, 0.0576], ["Si", 0.9997, 0.3326, 0.0578], ["C", 0.1667, 0.5, 0.0731], ["C", 0.3333, 0.8333, 0.0731], ["C", 0.1667, 1.0, 0.0731], ["C", 0.3333, 0.3333, 0.0731], ["C", 0.5, 0.6667, 0.0731], ["C", 0.5, 0.1667, 0.0731], ["C", 0.6667, 0.5, 0.0731], ["C", 0.8333, 0.8333, 0.0731], ["C", 0.6667, 1.0, 0.0731], ["C", 0.8333, 0.3333, 0.0731], ["C", 0.0, 0.6667, 0.0731], ["C", 0.0, 0.1667, 0.0731], ["Si", 0.1667, 0.5, 0.1172], ["Si", 0.3333, 0.8333, 0.1172], ["Si", 0.1667, 1.0, 0.1172], ["Si", 0.3333, 0.3333, 0.1172], ["Si", 0.5, 0.6667, 0.1172], ["Si", 0.5, 0.1667, 0.1172], ["Si", 0.6667, 0.5, 0.1172], ["Si", 0.8333, 0.8333, 0.1172], ["Si", 0.6667, 1.0, 0.1172], ["Si", 0.8333, 0.3333, 0.1172], ["Si", 0.0, 0.6667, 0.1172], ["Si", 0.0, 0.1667, 0.1172], ["C", 0.1667, 0.6667, 0.1319], ["C", 0.3333, 0.0, 0.1319], ["C", 0.1667, 0.1667, 0.1319], ["C", 0.3333, 0.5, 0.1319], ["C", 0.5, 0.8333, 0.1319], ["C", 0.5, 0.3333, 0.1319], ["C", 0.6667, 0.6667, 0.1319], ["C", 0.8333, 0.0, 0.1319], ["C", 0.6667, 0.1667, 0.1319], ["C", 0.8333, 0.5, 0.1319], ["C", 0.0, 0.8333, 0.1319], ["C", 0.0, 0.3333, 0.1319], ["Si", 0.1667, 0.6667, 0.1758], ["Si", 0.3333, 0.0, 0.1758], ["Si", 0.1667, 0.1667, 0.1758], ["Si", 0.3333, 0.5, 0.1758], ["Si", 0.5, 0.8333, 0.1758], ["Si", 0.5, 0.3333, 0.1758], ["Si", 0.6667, 0.6667, 0.1758], ["Si", 0.8333, 0.0, 0.1758], ["Si", 0.6667, 0.1667, 0.1758], ["Si", 0.8333, 0.5, 0.1758], ["Si", 0.0, 0.8333, 0.1758], ["Si", 0.0, 0.3333, 0.1758], ["C", 1.0, 0.5, 0.1904], ["C", 0.1667, 0.8333, 0.1904], ["C", 0.0, 0.0, 0.1904], ["C", 0.1667, 0.3333, 0.1904], ["C", 0.3333, 0.6667, 0.1904], ["C", 0.3333, 0.1667, 0.1904], ["C", 0.5, 0.5, 0.1904], ["C", 0.6667, 0.8333, 0.1904], ["C", 0.5, 1.0, 0.1904], ["C", 0.6667, 0.3333, 0.1904], ["C", 0.8333, 0.6667, 0.1904], ["C", 0.8333, 0.1667, 0.1904], ["Si", 1.0, 0.5, 0.2344], ["Si", 0.1667, 0.8333, 0.2344], ["Si", 0.0, 0.0, 0.2344], ["Si", 0.1667, 0.3333, 0.2344], ["Si", 0.3333, 0.6667, 0.2344], ["Si", 0.3333, 0.1667, 0.2344], ["Si", 0.5, 0.5, 0.2344], ["Si", 0.6667, 0.8333, 0.2344], ["Si", 0.5, 1.0, 0.2344], ["Si", 0.6667, 0.3333, 0.2344], ["Si", 0.8333, 0.6667, 0.2344], ["Si", 0.8333, 0.1667, 0.2344], ["C", 0.1667, 0.6667, 0.2491], ["C", 0.3333, 0.0, 0.2491], ["C", 0.1667, 0.1667, 0.2491], ["C", 0.3333, 0.5, 0.2491], ["C", 0.5, 0.8333, 0.2491], ["C", 0.5, 0.3333, 0.2491], ["C", 0.6667, 0.6667, 0.2491], ["C", 0.8333, 0.0, 0.2491], ["C", 0.6667, 0.1667, 0.2491], ["C", 0.8333, 0.5, 0.2491], ["C", 0.0, 0.8333, 0.2491], ["C", 0.0, 0.3333, 0.2491], ["H", 0.1667, 0.6667, 0.274], ["H", 0.3333, 0.0, 0.274], ["H", 0.1667, 0.1667, 0.274], ["H", 0.3333, 0.5, 0.274], ["H", 0.5, 0.8333, 0.274], ["H", 0.5, 0.3333, 0.274], ["H", 0.6667, 0.6667, 0.274], ["H", 0.8333, 0.0, 0.274], ["H", 0.6667, 0.1667, 0.274], ["H", 0.8333, 0.5, 0.274], ["H", 0.0, 0.8333, 0.274], ["H", 0.0, 0.3333, 0.274], ["Hf", 0.5851, 0.3075, 0.8697], ["Al", 0.6723, 0.9347, 0.8238], ["O", 0.8455, 0.6806, 0.6775], ["O", 0.5215, 0.3721, 0.9092], ["O", 0.6555, 0.8358, 0.9621], ["O", 0.6866, 0.7558, 0.7298], ["O", 0.7876, 0.3127, 0.8673], ["O", 0.3545, 0.6814, 0.6763], ["O", 0.9767, 0.9927, 0.9608], ["O", 0.6488, 0.85, 0.9055], ["O", 0.5812, 0.1255, 0.9028], ["Al", 0.9764, 0.0592, 0.8561], ["O", 0.2007, 0.2893, 0.8968], ["Hf", 0.45, 0.7076, 0.7678], ["O", 0.0635, 0.4799, 0.8997], ["O", 0.372, 0.5243, 0.7948], ["Al", 0.8732, 0.2968, 0.8315], ["O", 0.004, 0.495, 0.8368], ["O", 0.9218, 0.6354, 0.7903], ["O", 0.6394, 0.8097, 0.7899], ["O", 0.5184, 0.4832, 0.9627], ["O", 0.5252, 0.9725, 0.7832], ["Hf", 0.8021, 0.7122, 0.8214], ["O", 0.9563, 0.7462, 0.8521], ["O", 0.4822, 0.8338, 0.7256], ["O", 0.7277, 0.5041, 0.8502], ["O", 0.649, 0.5317, 0.7915], ["Al", 0.0585, 0.3171, 0.8888], ["O", 0.6752, 0.1614, 0.7361], ["O", 0.2997, 0.0015, 0.9059], ["Al", 0.5285, 0.0219, 0.718], ["O", 0.4857, 0.9993, 0.9616], ["O", 0.7369, 0.1192, 0.8215], ["O", 0.052, 0.7167, 0.9046], ["O", 0.9675, 0.974, 0.8934], ["O", 0.1809, 0.3378, 0.6754], ["O", 0.9072, 0.9974, 0.7275], ["O", 0.1929, 0.9072, 0.7797], ["Hf", 0.7607, 0.2526, 0.9237], ["Hf", 0.2752, 0.787, 0.7054], ["Al", 0.6688, 0.4753, 0.9408], ["O", 0.1144, 0.6586, 0.7291], ["O", 0.5929, 0.6504, 0.8415], ["Hf", 0.8188, 0.3249, 0.7083], ["O", 0.1547, 0.8169, 0.6747], ["Al", 0.7873, 0.8927, 0.7601], ["O", 0.968, 0.7901, 0.7274], ["O", 0.6782, 0.8283, 0.6757], ["O", 0.4573, 0.2966, 0.7381], ["O", 0.512, 0.8755, 0.8474], ["Al", 0.9571, 0.638, 0.7072], ["Hf", 0.9165, 0.5476, 0.8732], ["O", 0.904, 0.8589, 0.7835], ["Hf", 0.013, 0.164, 0.6983], ["Al", 0.5001, 0.7654, 0.9356], ["O", 0.1433, 0.0619, 0.8462], ["Al", 0.531, 0.7028, 0.702], ["O", 0.344, 0.2094, 0.6765], ["O", 0.2537, 0.8567, 0.8534], ["O", 0.9765, 0.5053, 0.6784], ["O", 0.1901, 0.8379, 0.9605], ["Hf", 0.1937, 0.537, 0.8177], ["O", 0.2959, 0.5536, 0.8558], ["O", 0.6798, 0.3211, 0.6762], ["Al", 0.3376, 0.0106, 0.9458], ["O", 0.1891, 0.1825, 0.7889], ["Hf", 0.4837, 0.6989, 0.8735], ["O", 0.4308, 0.5859, 0.9153], ["Hf", 0.3601, 0.9396, 0.8117], ["O", 0.7827, 0.4518, 0.9118], ["O", 0.2948, 0.7208, 0.7928], ["O", 0.3325, 0.1636, 0.9608], ["O", 0.382, 0.7986, 0.9061], ["O", 0.4596, 0.1059, 0.8502], ["Al", 0.6971, 0.1386, 0.7805], ["O", 0.8215, 0.9189, 0.8377], ["O", 0.5079, 0.5302, 0.6767], ["O", 0.9809, 0.2929, 0.7283], ["O", 0.8207, 0.4863, 0.7327], ["O", 0.0188, 0.5161, 0.9615], ["Hf", 0.1626, 0.6488, 0.9304], ["O", 0.6718, 0.3255, 0.9617], ["Al", 0.5007, 0.497, 0.816], ["Hf", 0.3723, 0.368, 0.7081], ["O", 0.0491, 0.3585, 0.7946], ["O", 0.3522, 0.9893, 0.7266], ["O", 0.9822, 0.9829, 0.6736], ["O", 0.8064, 0.1439, 0.9606], ["O", 0.8259, 0.0735, 0.7727], ["Hf", 0.0362, 0.212, 0.7673], ["O", 0.3407, 0.6811, 0.9618], ["O", 0.4289, 0.3411, 0.839], ["O", 0.7683, 0.324, 0.7905], ["O", 0.4051, 0.5632, 0.7297], ["O", 0.194, 0.3463, 0.9612], ["Hf", 0.8392, 0.9857, 0.9286], ["O", 0.399, 0.141, 0.7962], ["O", 0.895, 0.1789, 0.9076], ["O", 0.8485, 0.1787, 0.6752], ["O", 0.1812, 0.2097, 0.7302], ["Al", 0.8485, 0.8309, 0.703], ["Hf", 0.1166, 0.9026, 0.8794], ["Al", 0.2902, 0.182, 0.8227], ["O", 0.8041, 0.6369, 0.9598], ["Al", 0.4263, 0.9667, 0.8809], ["O", 0.9984, 0.2361, 0.8509], ["Hf", 0.3444, 0.3739, 0.9289], ["Al", 0.774, 0.4787, 0.7752], ["O", 0.5037, 0.9969, 0.6772], ["Hf", 0.2972, 0.1139, 0.7556], ["Al", 0.0137, 0.7912, 0.7677]]}, "structure_after_r2scan": {"lattice_angstrom": [[9.228, 5.328, 0.0], [-9.228, 5.328, 0.0], [0.0, 0.0, 42.958]], "sites_fractional": [["Si", 0.9958, 0.5023, 0.6397], ["Si", 0.1651, 0.8336, 0.6372], ["Si", 0.9982, 0.9967, 0.6358], ["Si", 0.1701, 0.3364, 0.6372], ["Si", 0.3361, 0.6687, 0.6381], ["Si", 0.335, 0.1733, 0.6395], ["Si", 0.5037, 0.5059, 0.6382], ["Si", 0.6684, 0.8346, 0.6376], ["Si", 0.5008, 0.0007, 0.6391], ["Si", 0.6666, 0.3317, 0.6389], ["Si", 0.8333, 0.6679, 0.6383], ["Si", 0.8332, 0.169, 0.6368], ["C", 0.1666, 0.6659, 0.6243], ["C", 0.3339, 0.0031, 0.625], ["C", 0.1659, 0.1668, 0.6233], ["C", 0.3355, 0.5024, 0.6234], ["C", 0.5015, 0.835, 0.6236], ["C", 0.5026, 0.3374, 0.6243], ["C", 0.669, 0.6691, 0.6231], ["C", 0.833, 0.0017, 0.6229], ["C", 0.6658, 0.1661, 0.6234], ["C", 0.8317, 0.5009, 0.6239], ["C", 0.9994, 0.832, 0.6225], ["C", 0.0016, 0.3376, 0.6242], ["Si", 0.1664, 0.6658, 0.5798], ["Si", 0.3336, 0.0009, 0.5801], ["Si", 0.1667, 0.1665, 0.5794], ["Si", 0.3337, 0.5004, 0.5793], ["Si", 0.5004, 0.8337, 0.5795], ["Si", 0.5008, 0.3342, 0.5799], ["Si", 0.667, 0.6666, 0.5793], ["Si", 0.8327, 0.0001, 0.579], ["Si", 0.6661, 0.1661, 0.5794], ["Si", 0.8328, 0.5002, 0.5797], ["Si", 0.9998, 0.8327, 0.5789], ["Si", 0.0004, 0.3347, 0.5796], ["C", 0.1667, 0.5, 0.5648], ["C", 0.3333, 0.8333, 0.5648], ["C", 0.1667, 1.0, 0.5648], ["C", 0.3333, 0.3333, 0.5648], ["C", 0.5, 0.6667, 0.5648], ["C", 0.5, 0.1667, 0.5648], ["C", 0.6667, 0.5, 0.5648], ["C", 0.8333, 0.8333, 0.5648], ["C", 0.6667, 1.0, 0.5648], ["C", 0.8333, 0.3333, 0.5648], ["C", 0.0, 0.6667, 0.5648], ["C", 0.0, 0.1667, 0.5648], ["Si", 0.1667, 0.5, 0.5207], ["Si", 0.3333, 0.8333, 0.5207], ["Si", 0.1667, 1.0, 0.5207], ["Si", 0.3333, 0.3333, 0.5207], ["Si", 0.5, 0.6667, 0.5207], ["Si", 0.5, 0.1667, 0.5207], ["Si", 0.6667, 0.5, 0.5207], ["Si", 0.8333, 0.8333, 0.5207], ["Si", 0.6667, 1.0, 0.5207], ["Si", 0.8333, 0.3333, 0.5207], ["Si", 0.0, 0.6667, 0.5207], ["Si", 0.0, 0.1667, 0.5207], ["C", 0.1667, 0.6667, 0.506], ["C", 0.3333, 0.0, 0.506], ["C", 0.1667, 0.1667, 0.506], ["C", 0.3333, 0.5, 0.506], ["C", 0.5, 0.8333, 0.506], ["C", 0.5, 0.3333, 0.506], ["C", 0.6667, 0.6667, 0.506], ["C", 0.8333, 0.0, 0.506], ["C", 0.6667, 0.1667, 0.506], ["C", 0.8333, 0.5, 0.506], ["C", 0.0, 0.8333, 0.506], ["C", 0.0, 0.3333, 0.506], ["Si", 0.1667, 0.6667, 0.4621], ["Si", 0.3333, 0.0, 0.4621], ["Si", 0.1667, 0.1667, 0.4621], ["Si", 0.3333, 0.5, 0.4621], ["Si", 0.5, 0.8333, 0.4621], ["Si", 0.5, 0.3333, 0.4621], ["Si", 0.6667, 0.6667, 0.4621], ["Si", 0.8333, 0.0, 0.4621], ["Si", 0.6667, 0.1667, 0.4621], ["Si", 0.8333, 0.5, 0.4621], ["Si", 0.0, 0.8333, 0.4621], ["Si", 0.0, 0.3333, 0.4621], ["C", 1.0, 0.5, 0.4476], ["C", 0.1667, 0.8333, 0.4476], ["C", 0.0, 0.0, 0.4476], ["C", 0.1667, 0.3333, 0.4476], ["C", 0.3333, 0.6667, 0.4476], ["C", 0.3333, 0.1667, 0.4476], ["C", 0.5, 0.5, 0.4476], ["C", 0.6667, 0.8333, 0.4476], ["C", 0.5, 1.0, 0.4476], ["C", 0.6667, 0.3333, 0.4476], ["C", 0.8333, 0.6667, 0.4476], ["C", 0.8333, 0.1667, 0.4476], ["Si", 1.0, 0.5, 0.4035], ["Si", 0.1667, 0.8333, 0.4035], ["Si", 0.0, 0.0, 0.4035], ["Si", 0.1667, 0.3333, 0.4035], ["Si", 0.3333, 0.6667, 0.4035], ["Si", 0.3333, 0.1667, 0.4035], ["Si", 0.5, 0.5, 0.4035], ["Si", 0.6667, 0.8333, 0.4035], ["Si", 0.5, 1.0, 0.4035], ["Si", 0.6667, 0.3333, 0.4035], ["Si", 0.8333, 0.6667, 0.4035], ["Si", 0.8333, 0.1667, 0.4035], ["C", 0.1667, 0.6667, 0.3888], ["C", 0.3333, 0.0, 0.3888], ["C", 0.1667, 0.1667, 0.3888], ["C", 0.3333, 0.5, 0.3888], ["C", 0.5, 0.8333, 0.3888], ["C", 0.5, 0.3333, 0.3888], ["C", 0.6667, 0.6667, 0.3888], ["C", 0.8333, 0.0, 0.3888], ["C", 0.6667, 0.1667, 0.3888], ["C", 0.8333, 0.5, 0.3888], ["C", 0.0, 0.8333, 0.3888], ["C", 0.0, 0.3333, 0.3888], ["H", 0.1667, 0.6667, 0.3639], ["H", 0.3333, 0.0, 0.3639], ["H", 0.1667, 0.1667, 0.3639], ["H", 0.3333, 0.5, 0.3639], ["H", 0.5, 0.8333, 0.3639], ["H", 0.5, 0.3333, 0.3639], ["H", 0.6667, 0.6667, 0.3639], ["H", 0.8333, 0.0, 0.3639], ["H", 0.6667, 0.1667, 0.3639], ["H", 0.8333, 0.5, 0.3639], ["H", 0.0, 0.8333, 0.3639], ["H", 0.0, 0.3333, 0.3639], ["Si", 0.0011, 0.5002, 0.9998], ["Si", 0.1672, 0.8313, 0.9996], ["Si", 0.9957, 0.9968, 0.9989], ["Si", 0.1693, 0.3337, 0.9989], ["Si", 0.3342, 0.6671, 0.0008], ["Si", 0.3316, 0.1664, 0.0001], ["Si", 0.5036, 0.4977, 0.001], ["Si", 0.6637, 0.8315, 0.0009], ["Si", 0.4975, 0.9986, 0.0001], ["Si", 0.667, 0.3285, 0.0009], ["Si", 0.8282, 0.6606, 0.9977], ["Si", 0.8278, 0.1609, 0.9994], ["C", 0.1671, 0.6659, 0.0148], ["C", 0.3311, 0.9993, 0.0147], ["C", 0.1641, 0.1646, 0.0138], ["C", 0.3356, 0.5003, 0.0143], ["C", 0.4988, 0.8332, 0.015], ["C", 0.5, 0.33, 0.015], ["C", 0.6668, 0.6664, 0.0147], ["C", 0.8313, 0.9977, 0.0147], ["C", 0.6648, 0.1631, 0.0149], ["C", 0.8331, 0.4978, 0.0143], ["C", 0.9979, 0.8295, 0.0124], ["C", 0.9987, 0.3305, 0.0128], ["Si", 0.1667, 0.6667, 0.0586], ["Si", 0.3327, 0.9999, 0.0585], ["Si", 0.1659, 0.1661, 0.0581], ["Si", 0.3339, 0.5002, 0.0584], ["Si", 0.4997, 0.8334, 0.0588], ["Si", 0.4999, 0.3324, 0.0588], ["Si", 0.6669, 0.6667, 0.0585], ["Si", 0.833, 0.9998, 0.0585], ["Si", 0.6663, 0.1659, 0.0587], ["Si", 0.8334, 0.4999, 0.0582], ["Si", 0.9993, 0.8323, 0.0576], ["Si", 0.9995, 0.3324, 0.0578], ["C", 0.1667, 0.5, 0.0731], ["C", 0.3333, 0.8333, 0.0731], ["C", 0.1667, 1.0, 0.0731], ["C", 0.3333, 0.3333, 0.0731], ["C", 0.5, 0.6667, 0.0731], ["C", 0.5, 0.1667, 0.0731], ["C", 0.6667, 0.5, 0.0731], ["C", 0.8333, 0.8333, 0.0731], ["C", 0.6667, 1.0, 0.0731], ["C", 0.8333, 0.3333, 0.0731], ["C", 0.0, 0.6667, 0.0731], ["C", 0.0, 0.1667, 0.0731], ["Si", 0.1667, 0.5, 0.1172], ["Si", 0.3333, 0.8333, 0.1172], ["Si", 0.1667, 1.0, 0.1172], ["Si", 0.3333, 0.3333, 0.1172], ["Si", 0.5, 0.6667, 0.1172], ["Si", 0.5, 0.1667, 0.1172], ["Si", 0.6667, 0.5, 0.1172], ["Si", 0.8333, 0.8333, 0.1172], ["Si", 0.6667, 1.0, 0.1172], ["Si", 0.8333, 0.3333, 0.1172], ["Si", 0.0, 0.6667, 0.1172], ["Si", 0.0, 0.1667, 0.1172], ["C", 0.1667, 0.6667, 0.1319], ["C", 0.3333, 0.0, 0.1319], ["C", 0.1667, 0.1667, 0.1319], ["C", 0.3333, 0.5, 0.1319], ["C", 0.5, 0.8333, 0.1319], ["C", 0.5, 0.3333, 0.1319], ["C", 0.6667, 0.6667, 0.1319], ["C", 0.8333, 0.0, 0.1319], ["C", 0.6667, 0.1667, 0.1319], ["C", 0.8333, 0.5, 0.1319], ["C", 0.0, 0.8333, 0.1319], ["C", 0.0, 0.3333, 0.1319], ["Si", 0.1667, 0.6667, 0.1758], ["Si", 0.3333, 0.0, 0.1758], ["Si", 0.1667, 0.1667, 0.1758], ["Si", 0.3333, 0.5, 0.1758], ["Si", 0.5, 0.8333, 0.1758], ["Si", 0.5, 0.3333, 0.1758], ["Si", 0.6667, 0.6667, 0.1758], ["Si", 0.8333, 0.0, 0.1758], ["Si", 0.6667, 0.1667, 0.1758], ["Si", 0.8333, 0.5, 0.1758], ["Si", 0.0, 0.8333, 0.1758], ["Si", 0.0, 0.3333, 0.1758], ["C", 1.0, 0.5, 0.1904], ["C", 0.1667, 0.8333, 0.1904], ["C", 0.0, 0.0, 0.1904], ["C", 0.1667, 0.3333, 0.1904], ["C", 0.3333, 0.6667, 0.1904], ["C", 0.3333, 0.1667, 0.1904], ["C", 0.5, 0.5, 0.1904], ["C", 0.6667, 0.8333, 0.1904], ["C", 0.5, 1.0, 0.1904], ["C", 0.6667, 0.3333, 0.1904], ["C", 0.8333, 0.6667, 0.1904], ["C", 0.8333, 0.1667, 0.1904], ["Si", 1.0, 0.5, 0.2344], ["Si", 0.1667, 0.8333, 0.2344], ["Si", 0.0, 0.0, 0.2344], ["Si", 0.1667, 0.3333, 0.2344], ["Si", 0.3333, 0.6667, 0.2344], ["Si", 0.3333, 0.1667, 0.2344], ["Si", 0.5, 0.5, 0.2344], ["Si", 0.6667, 0.8333, 0.2344], ["Si", 0.5, 1.0, 0.2344], ["Si", 0.6667, 0.3333, 0.2344], ["Si", 0.8333, 0.6667, 0.2344], ["Si", 0.8333, 0.1667, 0.2344], ["C", 0.1667, 0.6667, 0.2491], ["C", 0.3333, 0.0, 0.2491], ["C", 0.1667, 0.1667, 0.2491], ["C", 0.3333, 0.5, 0.2491], ["C", 0.5, 0.8333, 0.2491], ["C", 0.5, 0.3333, 0.2491], ["C", 0.6667, 0.6667, 0.2491], ["C", 0.8333, 0.0, 0.2491], ["C", 0.6667, 0.1667, 0.2491], ["C", 0.8333, 0.5, 0.2491], ["C", 0.0, 0.8333, 0.2491], ["C", 0.0, 0.3333, 0.2491], ["H", 0.1667, 0.6667, 0.274], ["H", 0.3333, 0.0, 0.274], ["H", 0.1667, 0.1667, 0.274], ["H", 0.3333, 0.5, 0.274], ["H", 0.5, 0.8333, 0.274], ["H", 0.5, 0.3333, 0.274], ["H", 0.6667, 0.6667, 0.274], ["H", 0.8333, 0.0, 0.274], ["H", 0.6667, 0.1667, 0.274], ["H", 0.8333, 0.5, 0.274], ["H", 0.0, 0.8333, 0.274], ["H", 0.0, 0.3333, 0.274], ["Hf", 0.581, 0.3035, 0.8701], ["Al", 0.664, 0.9439, 0.8214], ["O", 0.8399, 0.6795, 0.6771], ["O", 0.5197, 0.3692, 0.9098], ["O", 0.653, 0.8343, 0.9624], ["O", 0.6755, 0.7481, 0.7304], ["O", 0.7897, 0.3116, 0.8696], ["O", 0.3512, 0.6784, 0.6767], ["O", 0.9756, 0.9918, 0.9612], ["O", 0.6467, 0.8497, 0.9058], ["O", 0.5782, 0.1248, 0.9035], ["Al", 0.968, 0.0514, 0.8564], ["O", 0.2025, 0.2869, 0.8976], ["Hf", 0.4476, 0.6932, 0.7672], ["O", 0.0634, 0.476, 0.901], ["O", 0.3641, 0.5158, 0.7956], ["Al", 0.8837, 0.295, 0.8354], ["O", 0.0022, 0.4936, 0.8379], ["O", 0.9111, 0.6346, 0.7897], ["O", 0.6336, 0.8036, 0.79], ["O", 0.5181, 0.4839, 0.9631], ["O", 0.5345, 0.9769, 0.7878], ["Hf", 0.7956, 0.7139, 0.8208], ["O", 0.947, 0.7451, 0.8523], ["O", 0.4753, 0.8277, 0.7263], ["O", 0.7218, 0.4976, 0.8505], ["O", 0.6398, 0.5326, 0.7912], ["Al", 0.0594, 0.3135, 0.891], ["O", 0.6712, 0.1541, 0.7353], ["O", 0.2962, 0.9986, 0.9058], ["Al", 0.5243, 0.0161, 0.7174], ["O", 0.4838, 0.9977, 0.962], ["O", 0.7426, 0.1331, 0.8219], ["O", 0.0491, 0.7142, 0.9045], ["O", 0.9625, 0.9693, 0.8938], ["O", 0.1766, 0.3327, 0.6758], ["O", 0.8904, 0.9932, 0.7267], ["O", 0.1856, 0.902, 0.7794], ["Hf", 0.7606, 0.2537, 0.9237], ["Hf", 0.269, 0.7834, 0.706], ["Al", 0.6679, 0.4749, 0.9413], ["O", 0.1057, 0.6583, 0.7294], ["O", 0.5876, 0.6446, 0.8421], ["Hf", 0.8131, 0.3246, 0.7088], ["O", 0.1505, 0.8151, 0.6751], ["Al", 0.7794, 0.8901, 0.7601], ["O", 0.9606, 0.7909, 0.7269], ["O", 0.6739, 0.8242, 0.6761], ["O", 0.4503, 0.2919, 0.7385], ["O", 0.5117, 0.88, 0.8486], ["Al", 0.9514, 0.6396, 0.7062], ["Hf", 0.9111, 0.5471, 0.8733], ["O", 0.9014, 0.8622, 0.7831], ["Hf", 0.0061, 0.162, 0.6988], ["Al", 0.498, 0.7652, 0.9357], ["O", 0.1357, 0.0568, 0.8461], ["Al", 0.5218, 0.6955, 0.7014], ["O", 0.3409, 0.2026, 0.6766], ["O", 0.2481, 0.8524, 0.853], ["O", 0.9734, 0.5042, 0.6784], ["O", 0.1896, 0.8381, 0.9608], ["Hf", 0.1921, 0.5396, 0.8179], ["O", 0.294, 0.5607, 0.8559], ["O", 0.675, 0.3186, 0.6765], ["Al", 0.3377, 0.0099, 0.9455], ["O", 0.1829, 0.1798, 0.7891], ["Hf", 0.4853, 0.7015, 0.8736], ["O", 0.4299, 0.5862, 0.9153], ["Hf", 0.3555, 0.9366, 0.8119], ["O", 0.7812, 0.4534, 0.9124], ["O", 0.2983, 0.7202, 0.792], ["O", 0.3322, 0.1619, 0.9612], ["O", 0.3797, 0.7991, 0.9067], ["O", 0.4571, 0.103, 0.8505], ["Al", 0.6968, 0.1462, 0.7806], ["O", 0.8105, 0.9197, 0.8372], ["O", 0.5036, 0.5262, 0.6768], ["O", 0.976, 0.2914, 0.7293], ["O", 0.8132, 0.49, 0.731], ["O", 0.0176, 0.5163, 0.9619], ["Hf", 0.1606, 0.6472, 0.9306], ["O", 0.6714, 0.3258, 0.9621], ["Al", 0.495, 0.4913, 0.8169], ["Hf", 0.3656, 0.3595, 0.7075], ["O", 0.0431, 0.3515, 0.7971], ["O", 0.3497, 0.9847, 0.7276], ["O", 0.9795, 0.9825, 0.6741], ["O", 0.8041, 0.143, 0.9611], ["O", 0.8195, 0.0701, 0.774], ["Hf", 0.0292, 0.2098, 0.7682], ["O", 0.3393, 0.6799, 0.962], ["O", 0.4222, 0.3353, 0.8398], ["O", 0.7509, 0.3255, 0.7859], ["O", 0.3958, 0.5531, 0.7292], ["O", 0.1942, 0.3462, 0.9615], ["Hf", 0.837, 0.9839, 0.9295], ["O", 0.3897, 0.1354, 0.7967], ["O", 0.8951, 0.1778, 0.909], ["O", 0.8449, 0.1794, 0.6755], ["O", 0.173, 0.2023, 0.7304], ["Al", 0.8381, 0.8288, 0.7024], ["Hf", 0.1124, 0.8996, 0.8795], ["Al", 0.2821, 0.1782, 0.8229], ["O", 0.8029, 0.6362, 0.9604], ["Al", 0.425, 0.9647, 0.8807], ["O", 0.999, 0.2323, 0.8533], ["Hf", 0.3454, 0.3744, 0.9296], ["Al", 0.7622, 0.4816, 0.7732], ["O", 0.499, 0.9923, 0.6771], ["Hf", 0.2899, 0.1091, 0.7559], ["Al", 0.0068, 0.7892, 0.767]]}, "definitions": "The barrier for holes is the channel's valence edge less the insulator's, and that for electrons is the insulator's conduction edge less the channel's. By our own rule, the glass's valence edge passes over one filled level for every 20 anions, which in oxides usually puts it 0.2 to 0.7 eV under the highest, and with nitrogen can put it further. Its conduction edge passes over up to as many empty levels that are spread over fewer than ten atoms.", "run_times": ["r²SCAN and HSE06 on the channel's crystal (8 atoms): 8 s on 16 vCPUs (Intel Xeon).", "melt, quench and vibrations of the glass with PET-MAD, 6 runs (110 atoms): 1,183 to 3,055 s each on 4 vCPUs (AMD EPYC, Intel Xeon).", "r²SCAN relaxation of the glass in the DFT code, 6 runs (110 atoms): 103 to 421 s each on 16 vCPUs (AMD EPYC, Intel Xeon).", "levels of the glass in the DFT code, once with HSE06 and twice with dielectric-dependent PBE0, 6 runs (110 atoms): 289 to 497 s each on 16 vCPUs (AMD EPYC).", "melt and quench of the insulator on the channel with PET-MAD, 10 runs (279 atoms): 923 to 3,108 s each on 16 vCPUs (AMD EPYC, Intel Xeon).", "r²SCAN relaxation of the stack in the DFT code, 10 runs (375 atoms): 205 to 587 s each on 16 vCPUs (AMD EPYC, Intel Xeon)."]}